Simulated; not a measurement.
{"formula": "Sc3GaS", "space_group": "Pnma", "property": "Bader charges", "method": {"name": "r²SCAN, with Bader's analysis of the density", "program": "our DFT code", "known_error": "In our tests on over 100 crystals, our DFT code's and VASP's mean charges of an element differed by 0.01 e in the median, and by about 0.3 e at most, in perchlorates, where our DFT code's match a calculation with all the electrons."}, "notes": ["Sites are numbered by element in the order of the structure's list, and are given only where an element's atoms differ by 0.05 e or more.", "A Bader charge is not an oxidation state: in a salt it's usually smaller, and in an alloy it also counts how the atoms share the space.", "Our own script averages the atoms' charges, and gives any maximum of the density on a bond between two like atoms of a non-metal or metalloid to those atoms.", "Electrons between the atoms, as in an electride, count as an atom's unless the density has a maximum there."], "caution": "The crystal's structure or ground state is in some doubt; see the notes after the results.", "structure": {"cell": {"a": 8.143, "b": 3.625, "c": 13.462}, "sites": [["Sc", "4c", 0.0306, 0.25, 0.115], ["Sc", "4c", 0.1598, 0.25, 0.5168], ["Sc", "4c", 0.2992, 0.25, 0.7803], ["Ga", "4c", 0.4278, 0.25, 0.1743], ["S", "4c", 0.1635, 0.25, 0.945]], "relaxed_in": "r²SCAN", "starting_structure": "a calculated one from the Alexandria database"}, "values": {"mean_charges_e": {"Sc": 1.33, "Ga": -2.19, "S": -1.79}, "charges_of_unlike_sites_e": {"Sc1": 1.32, "Sc2": 1.37, "Sc3": 1.29}, "mean_basin_volumes_Å3": {"Sc": 13.6, "Ga": 34.2, "S": 24.2}}, "ground_state": {"method": "r²SCAN", "program": "our DFT code", "energy_above_hull_meV_per_atom": 24, "magnetic_order": "antiferromagnetic", "kind_of_order_is_decided_in_this_method": false}, "notes_on_the_results": {"notes": ["The remaining notes are on the crystal's structure and ground state.", "The magnetic order is undecided, since the lowest states are too close to rank with confidence. Only some starts reach its moments, and DFT often gives such a metal moments that the real one lacks, so this one's may not be real."]}, "run_times": {"this_property": ["Our DFT code, r²SCAN single point with Bader charges (20 atoms, 220 k-points, spin-polarised): 12 min on 16 vCPUs (AMD EPYC)."]}}